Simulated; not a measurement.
{"formula": "ScPdSb", "space_group": "F-43m", "property": "piezoelectric response", "method": {"name": "r²SCAN, from the Berry phases and stresses of strained cells, the Born charges and the vibrations at Γ, at 0 K", "program": "dft", "known_error": "In our tests of r²SCAN on three crystals like wurtzite, d₃₃ was 2 to 20% from the measured one, and a soft crystal's coefficients, or those whose electrons' and atoms' parts largely cancel, can be much further off."}, "notes": ["The coefficients are the independent ones of one domain, in Voigt's notation, with x along a and y in the plane of a and b. e is for a held strain, and d for a free crystal.", "The values leave out spin–orbit coupling."], "caution": "The crystal's structure or ground state is in some doubt; see the notes after the results.", "structure": {"cell": {"a": 6.342}, "sites": [["Sc", "4a", 0, 0, 0], ["Pd", "4c", 0.25, 0.25, 0.25], ["Sb", "4b", 0.5, 0.5, 0.5]], "relaxed_in": "r²SCAN", "starting_structure": "a calculated one from the Materials Project"}, "values": {"largest_longitudinal_e_C_per_m2": 0.18, "largest_longitudinal_d_pC_per_N": 1.5, "largest_shear_d_pC_per_N": 2.6, "size_of_hydrostatic_d_pC_per_N": 0.0, "largest_longitudinal_g_mV_m_per_N": 8.6, "largest_thickness_coupling_k2_percent": 0.1, "largest_shear_thickness_coupling_k2_percent": 0.2, "largest_clamped_film_e31f_C_per_m2": 0.16, "largest_harvesting_figure_GPa": 0.1, "e_C_per_m2": {"e14": 0.15}, "d_pC_per_N": {"d14": 2.6}, "elastic_constants_GPa": {"C11": 161, "C12": 82.9, "C44": 60.2}}, "ground_state": {"method": "r²SCAN", "program": "dft", "energy_above_hull_meV_per_atom": 0, "magnetic_order": "none"}, "notes_on_the_results": {"notes": ["The longitudinal e is largest in size along [111], at +0.18 C/m². Of that, +0.02 comes from the electrons with the atoms held, and +0.16 from the atoms' shifts, to which the vibration at 213 cm⁻¹ (83% Sc and 11% Pd, by kinetic energy) gives +0.44.", "A plate's most nearly longitudinal thickness vibration has a coupling k² of up to 0.1%, with the plate's normal along [111]. Along it, the static permittivity with the cell held is 19.4, and the stiffness against stretching is 189 GPa. A shear thickness vibration's k² is up to 0.2%, with the normal along [110]. Its motion is along (x, y, z) = (0.00, 0.00, 1.00), with an e of 0.16 C/m² in size and a stiffness at zero field of 60.2 GPa. The static permittivity along that normal is 19.4.", "In a film that its substrate holds in the plane, the transverse coefficient e₃₁,f, which is the charge on its faces for a stretch in the plane, is up to 0.16 C/m² in size, with the film's normal along (x, y, z) = (0.52, 0.52, 0.68). With that normal, e₃₁,f is −0.16 C/m² for a stretch along (x, y, z) = (0.71, −0.71, 0.00), against −0.13 for one across that. Of the −0.16, −0.02 comes from the electrons with the atoms held, and −0.14 from the atoms' shifts, to which the vibration at 213 cm⁻¹ (83% Sc and 11% Pd, by kinetic energy) gives −0.39. The harvesting figure e₃₁,f²/ε is up to 0.1 GPa, with the normal along (x, y, z) = (0.52, 0.52, 0.68), where the film's relative permittivity is 19.4.", "In size, the largest longitudinal d is 1.5 pC/N, along [111]. The largest voltage coefficient g of a plate with electrodes on its faces, which is d over the free crystal's permittivity, both along its normal, is 8.6 mV m/N, along [111]. The largest shear coefficient of any cut is 2.6 pC/N in size, with the field along [001], and the shear in the plane normal to the field. The crystal isn't polar, so an equal pressure on all sides gives no polarisation.", "The remaining notes are on the crystal's structure and ground state.", "Without spin–orbit coupling, a narrow gap in r²SCAN of a compound of Sb, Te, Hg or Tl can be too wide as well as too narrow."]}, "run_times": {"this_property": ["r²SCAN DFPT Γ-point phonons, permittivity and Born charges with their ground state (3 atoms, 7×7×7 k-mesh, 7×7×7 k-mesh for the density and further k-points of its own for the field's response): 25 s on 4 vCPUs (AMD EPYC).", "r²SCAN single point with Berry-phase polarisation, 3 runs (3 atoms, 8×8×8 k-mesh): 8 to 18 s each on 4 vCPUs, summing to 41 s.", "Together these used 4.4 vCPU-minutes."]}}